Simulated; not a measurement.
{"formula": "MoFe5", "space_group": "F-43m", "property": "relaxed structure and formation energy", "method": {"name": "r²SCAN", "program": "dft", "known_error": "On magnetic metals in our tests, it missed measured formation enthalpies by 0.08 eV per atom and volumes by 2% on average. Its competing phases and elements may have used any of our builds. Put on one zero, their energies agreed within 0.13 meV per atom in nine of ten, but about one magnetic run in fifty ended in another state."}, "notes": ["A learned potential took the relaxation's first steps, and DFT finished it. No distortion of lower symmetry was looked for, except any that an order of spins or orbitals brings, so the crystal may be unstable against one.", "The hull is built from a list of measured and predicted phases of these elements, in the same method. Most of those were relaxed by a learned potential and then loosely by DFT, which in a few left the potential's cell as it was.", "In our tests the cohesive energies of 22 transition metals missed by 0.4 eV per atom on average, and a compound carries its elements' errors in proportion.", "The states at the Fermi level are averaged over about 0.1 eV.", "A label such as Fe1 counts that element's sites, in the structure's order.", "The formation energy is relative to bcc Mo and ferromagnetic bcc Fe.", "Our list of phases has no other structure of this formula, so none was compared.", "r²SCAN puts the magnetic metals Cr, Fe and Co too low in energy beside many of their compounds, so one that has been made can seem unstable, most of all where that element is among its competing phases. In our tests, the formation energies of CoSb, Co₂P, Zr₂Co, HfCo₂, FeGe, FeSi and Cr₃Si lay about 0.1 to 0.2 eV per atom above measured ones, but those of Pt's alloys with Cr or Fe (CrPt₃, FePt, FePt₃ and Fe₃Pt) lay about as far below.", "r²SCAN can give a metal moments that are too large, or that the real one lacks, and can choose the wrong order."], "structure": {"cell": {"a": 6.693}, "sites": [["Mo", "4a", 0, 0, 0], ["Fe", "4c", 0.25, 0.25, 0.25], ["Fe", "16e", 0.6249, 0.6249, 0.6249]], "relaxed_in": "r²SCAN", "before_relaxation": {"source": "a calculated one from the Alexandria database", "space_group": "F-43m", "cell": {"a": 6.596}, "sites": [["Mo", "4a", 0, 0, 0], ["Fe", "4c", 0.25, 0.25, 0.25], ["Fe", "16e", 0.6243, 0.6243, 0.6243]]}}, "values": {"formation_energy_eV_per_atom": 0.173, "energy_above_hull_meV_per_atom": 173, "cohesive_energy_eV_per_atom": 4.65, "band_gap_eV": 0.0, "states_at_fermi_level_per_eV_per_atom": 1.08, "unenhanced_sommerfeld_coefficient_mJ_per_K2_per_mol_of_atoms": 2.54, "density_g_per_cm3": 8.31, "volume_Å3_per_atom": 12.49, "magnetic_order": "ferrimagnetic", "kind_of_order_is_decided_in_this_method": true, "net_moment_μB_per_formula_unit": 11.45, "dimensions_of_bonding": 3, "is_polar": false, "nearest_neighbours_Å": {"Fe–Fe": 2.36, "Mo–Fe": 2.78}, "neighbours": {"Mo": "16 Fe (12 at 2.78 and 4 at 2.90 Å)", "Fe1": "12 Fe at 2.77 Å and 4 Mo at 2.90 Å", "Fe2": "9 Fe (3 at 2.36, 3 at 2.37 and 3 at 2.77 Å) and 3 Mo at 2.78 Å [icosahedron]"}, "lowest_mixture_of_other_formulas": [{"formula": "Fe", "share_of_atoms": 0.833}, {"formula": "Mo", "share_of_atoms": 0.167}], "energy_above_that_mixture_meV_per_atom": 173}, "run_times": {"relaxation_and_ground_state": ["The learned potential PET-OMat, first guess at the structure, which DFT may not use (6 atoms): 8 s on 4 vCPUs (AMD EPYC).", "r²SCAN single point, 2 runs (6 atoms, spin-polarised): 14 s (5×5×5 k-mesh) and 24 s (9×9×9 k-mesh, light settings) on 4 vCPUs (AMD EPYC).", "r²SCAN relaxation (6 atoms, 8×8×8 k-mesh, spin-polarised, 10 steps): 23 s on 4 vCPUs (AMD EPYC).", "r²SCAN relaxation, 2 runs (12 atoms, 256 k-points, spin-polarised, 7 steps): 19 to 26 s each on 16 vCPUs (AMD EPYC).", "r²SCAN single point, 9 runs: from 4 s (6 atoms, 9×9×9 k-mesh, light settings) to 58 s (6 atoms, 9×9×9 k-mesh, spin-polarised, light settings) on 4 vCPUs (AMD EPYC), summing to 3.4 min.", "r²SCAN single point, 5 runs (12 atoms, spin-polarised): from 9 s (432 k-points, light settings) to 29 s (784 k-points) on 16 vCPUs, summing to 72 s.", "r²SCAN single point with band energies (6 atoms, 11×11×11 k-mesh, bands at 108 k-points, spin-polarised): 28 s on 4 vCPUs (AMD EPYC).", "Together these used 51 vCPU-minutes."]}}